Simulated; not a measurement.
{"formula": "Rb2GeF6", "space_group": "Fm-3m", "property": "lattice thermal conductivity", "of": {"temperature_K": 300}, "method": {"name": "the phonons' Boltzmann equation with three-phonon, four-phonon and isotope scattering, and wave-like tunnelling between branches, on forces from r²SCAN", "program": "The DFT code, phono3py 4.13 and FourPhonon 1.3, with our own scripts for the force constants", "known_error": "In our tests near 300 K, some in PBEsol, crystals that were too anharmonic for this method or had imaginary modes came out at 0.3 to 4 times the measured value."}, "notes": ["The crystal is taken as perfectly ordered, and any mixing of its elements on one kind of site, as in a solid solution, would usually lower the conductivity, and greatly if their masses differ widely.", "Wavevectors q are in the reciprocal axes of the conventional cell.", "The remaining notes are on the crystal's structure and ground state.", "The gap of a halide in r²SCAN is typically 25 to 35% too narrow, by our tests."], "caution": "Some of these results are doubtful; see the notes after them.", "structure": {"cell": {"a": 8.508}, "sites": [["Rb", "8c", 0.25, 0.25, 0.25], ["Ge", "4a", 0, 0, 0], ["F", "24e", 0.2122, 0, 0]], "relaxed_in": "r²SCAN", "starting_structure": "a calculated one from the Materials Project"}, "values": {"conductivity_W_per_m_K": null}, "ground_state": {"method": "r²SCAN", "program": "dft", "energy_above_hull_meV_per_atom": 0, "magnetic_order": "none"}, "notes_on_the_results": {"notes": ["The conductivity isn't settled, since at 300 K the calculated widths of its phonons are on average 12.2% of their frequencies, and we trust this perturbation theory only up to 8%. Without four-phonon scattering, whose calculated rates are unsure once they are so high, the mean width would be 0.9%. The fitted force constants give no imaginary phonon.", "The solution itself came to 1.04 W/(m K), as a mean over directions. That and the figures below may be far off, and count as no values. In our tests, crystals that were too anharmonic mostly came out at 0.4 to 0.9 times their measured conductivities, but CuI at 4 times. The force constants were fitted to the forces in 56 randomly displaced supercells, with Born charges found by perturbation theory with r²SCAN.", "The heat capacity is 2.05 MJ/(m³ K). In displacements as large as classical thermal motion's, the cubic forces are 19% of the harmonic ones. The strongest bonds set that figure, which says little of a loosely held atom. Over all the modes, most of which carry little heat, the phonons' widths are on average 12.2% of their frequencies, and would be 0.9% without four-phonon scattering. Four-phonon collisions make 37% of the scattering of those that carry the heat.", "Half of the heat is carried by phonons below 42 cm⁻¹, and nine tenths below 108, in a spectrum that reaches 632 and whose widest gap runs from 368 to 474. Half is carried by free paths of over 6.4 nm, in modes that hold 2.9% of the heat capacity. Half is carried by phonons that are faster than 1.5 km/s, and half by those that live longer than 4.1 ps. These medians follow whichever modes still carry the heat, so more scattering can raise them.", "By frequency, in steps of 50 cm⁻¹ from zero, the shares of the heat are 67, 22, 2, 0, 0, 0 and 5%, with 4% above 350. By branch, counted from the lowest at each wavevector, the first 6 carry 26, 29, 30, 1, 2 and 0%, and the other 21 together 12%.", "These are the 8 modes with the largest shares of the heat on this mesh of 1,331 wavevectors, each with its number of equivalent wavevectors, its frequency, speed and lifetime, and their joint share: branch 3 at q = (3/11, 1/11, 1/11), ×24, 33 cm⁻¹, 2.7 km/s, 7.8 ps, 4.1%; branch 3 at q = (1/11, 1/11, 1/11), ×8, 18 cm⁻¹, 2.9 km/s, 12 ps, 3.4%; branch 3 at q = (2/11, 0, 0), ×6, 20 cm⁻¹, 2.8 km/s, 15 ps, 2.8%; branch 3 at q = (2/11, 2/11, 0), ×12, 29 cm⁻¹, 2.7 km/s, 8.7 ps, 2.5%; branch 3 at q = (5/11, 3/11, 1/11), ×48, 57 cm⁻¹, 2.2 km/s, 2.9 ps, 1.8%; branch 3 at q = (3/11, 3/11, 1/11), ×24, 44 cm⁻¹, 2.6 km/s, 4.1 ps, 1.8%; branch 3 at q = (4/11, 2/11, 0), ×24, 44 cm⁻¹, 2.5 km/s, 4.0 ps, 1.6%; branch 3 at q = (4/11, 2/11, 2/11), ×24, 49 cm⁻¹, 2.6 km/s, 3.8 ps, 1.6%. The modes nearest Γ also stand for the longer waves that the mesh misses, so their shares, and those of the lowest frequencies, depend on the mesh. The four-phonon rates are sampled at random, so the lifetime and share of a mode that is scattered mostly that way can be far off.", "It would be 151% higher without four-phonon scattering, 1% higher with one isotope of each element, and the same by relaxation times. The rise without four-phonon scattering is more than those collisions' share suggests, partly since it rests on modes with little other scattering, which are sampled coarsely. Tunnelling between modes gives 17% of it, or 0.18 W/(m K), which is left out of the shares of the heat above. Our own correction for the longest sound waves, which phono3py's mesh samples poorly, gives 5% of the conductivity. In grains of 100 nm, whose walls scatter every phonon, it is 0.96 W/(m K), or 92% as much. That includes 0.18 W/(m K) of tunnelling, which was calculated again with the walls' scattering added to the modes' widths. Of the heat in those grains, tunnelling aside, half is carried below 43 cm⁻¹ and nine tenths below 113, and the lowest three branches carry 84%. Tunnelling isn't calculated again for the mean values without four-phonon scattering and with one isotope of each element, but is held at 0.18 W/(m K).", "By the fitted force constants, the lowest optical mode at Γ is 74 cm⁻¹, with 100% of its kinetic energy on F; and the lowest mode of the waves that double the cell, at L, is 37 cm⁻¹, moving the atoms mostly across the wavevector, with 43% of its kinetic energy on Rb, 33% on F and 24% on Ge. Under 40 cm⁻¹ the fit can be off by tens of cm⁻¹, and can hide a weak instability. A mode can be low because its atoms are heavy, so these shares needn't show which atom is held most loosely.", "At 300 K its phonons are strongly damped. Heat then also shifts their frequencies, which is left out, and can change the value by a third or more.", "A separate calculation of its harmonic spectrum, by frozen waves, found no imaginary mode at its own wavevectors."]}, "run_times": {"this_property": ["Drawing of randomly displaced supercells: 1 s on 4 vCPUs (Intel Xeon).", "r²SCAN single point, 48 runs: from 11 s (27 atoms, 4 k-points) to 32 s (36 atoms, 2×2×2 k-mesh) on 4 vCPUs (Intel Xeon), summing to 18 min.", "r²SCAN single point, 12 runs (45 atoms): from 4 s to 15 s (both of those: 2×2×2 k-mesh) on 16 vCPUs, summing to 90 s.", "r²SCAN DFPT permittivity and Born charges with their ground state (9 atoms, 4×4×4 k-mesh, further k-points of its own for the field's response): 19 s on 4 vCPUs (Intel Xeon).", "phono3py and FourPhonon, phonon Boltzmann transport with three-phonon scattering and randomly sampled four-phonon processes, after a fit of force constants to given forces (9 atoms, 1,331 three-phonon q-points): 63 s on 16 vCPUs (AMD EPYC).", "Together these used 1.9 vCPU-hours."]}}